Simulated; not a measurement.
{"formula": "Mg2Pd5Bi", "space_group": "I4/mmm", "property": "orbital make-up of the electronic states", "method": {"name": "r²SCAN, with Löwdin's projections of the states", "program": "our DFT code", "known_error": "In our tests on 61 crystals, our DFT code and VASP agreed within 0.05 eV on a centre and 1 point on a share nine times in ten, but another choice of orbitals often changes a share by 10 to 60% of itself, and typically moves a centre by 0.1 eV, or by 0.3 for an early metal's d and 0.7 for a metal's p."}, "notes": ["Our DFT code projects the states on free atoms' orbitals, made orthogonal by Löwdin's method, and our own script averages over energy, so counts and shares are approximate.", "A shell's centre is the mean energy of the middle 80% of its filled states, over all its element's atoms, and its marks are the means around their 10% and 90% points. Its count includes its share of the bonds, so a formally empty shell has one too.", "Energies are from the Fermi level, and states are counted down to −12 eV, or −17 for Bi 6s and Bi 6p. A shell may have gaps between its marks, so its centre is a mean and needn't be a level. Weight in a distant band can pull a mark far out, and the centre too.", "Densities of states are of both spins, and are converged to about 5%, except beside narrow peaks and in dips. Those at the Fermi level are averaged over about 0.1 eV, so beside a steep edge they take in its tail.", "The rest of the states lies in shells that aren't named, such as most elements' outer s, or in no orbital, as between the atoms. Most metals' empty p shells aren't projected on, so their neighbours' counts and shares take in part of that weight.", "These states are calculated without spin–orbit coupling, which would split Bi 6p."], "values": {"filled_shells": {"Pd 4d": {"electrons_per_atom": 9.5, "centre_eV": -2.82, "lower_mark_eV": -4.4, "upper_mark_eV": -1.3}, "Bi 6s": {"electrons_per_atom": 1.8, "centre_eV": -11.12, "lower_mark_eV": -12.3, "upper_mark_eV": -2.4}, "Bi 6p": {"electrons_per_atom": 3.1, "centre_eV": -4.13, "lower_mark_eV": -5.9, "upper_mark_eV": -0.7}}, "states_at_the_fermi_level_per_eV_per_atom": 0.36, "mean_states_per_eV_per_atom_in_ranges_from_the_fermi_level": {"−1.5 to 0 eV": 0.62, "−0.3 to 0 eV": 0.38, "0 to 0.3 eV": 0.34, "0 to 1.5 eV": 0.33}, "shares_at_the_fermi_level_percent": {"Pd 4d": 40, "Bi 6p": 21, "Bi 6s": 3, "the rest": 36}, "states_at_the_fermi_level_per_eV_per_atom_of_its_element": {"Pd 4d": 0.23, "Bi 6s": 0.092, "Bi 6p": 0.6}}, "structure": {"cell": {"a": 4.157, "c": 15.221}, "sites": [["Mg", "4e", 0, 0, 0.2474], ["Pd", "2a", 0, 0, 0], ["Pd", "8g", 0, 0.5, 0.1349], ["Bi", "2b", 0, 0, 0.5]], "relaxed_in": "r²SCAN", "starting_structure": "a calculated one from the Alexandria database"}, "ground_state": {"method": "r²SCAN", "program": "our DFT code", "energy_above_hull_meV_per_atom": 56, "magnetic_order": "none"}, "notes_on_the_results": {"notes": ["Within 1.5 eV of the Fermi level the density of states, per eV and atom and averaged over about 0.1 eV, is highest (1.75) at the lower end of that range. Within 1.5 eV of the Fermi level it is lowest (0.27) at the upper end of that range.", "The remaining notes are on the crystal's structure and ground state.", "The crystal lies 56 meV per atom above another structure of this formula, one built by analogy with a form of Mg₂Pd₅Sb, in space group Pbam."]}, "run_times": {"this_property": ["Our DFT code, r²SCAN single point with density of states (8 atoms, 9×9×9 k-mesh, 16×16×16 k-mesh for the density of states): 23 s on 16 vCPUs (Intel Xeon)."]}}